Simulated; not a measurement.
{"property": "binding energies and charge levels of a defect pair", "host": "α-quartz SiO₂", "formula": "SiO2", "space_group": "P3_221", "defect": "C on a site of Si next to an interstitial H", "symbol": "C_Si–H_i", "method": "The defects' values and the gaps are calculated by DFT, and not measured. The main ones are the hybrid HSE06's, with PBE0's and r²SCAN's beside them where those were obtained. The program is the DFT code, a plane-wave PAW code, at 420 eV, with one mean-value k-point in each supercell. In every functional the cell is held at r²SCAN's lattice, and the host's sites and the distances between them are r²SCAN's. At each charge r²SCAN relaxed many starts in the small cell (sites, bonds made or broken, spins and random moves), and the best of those in the main cell. HSE06 then relaxed the best few at the charges that might be stable, with further starts where a carrier might settle on one atom. PBE0, whose gap is wider, relaxed HSE06's lowest states again. Charged cells have Kumagai and Oba's correction (Phys. Rev. B 89, 195205), by our own code, with the static permittivity. Band edges are the perfect crystal's in the same functional, a hybrid's from a coarse mesh plus r²SCAN's change to a fine one, and they aren't shifted to the measured gap. As a check of the size, r²SCAN's lowest structures were relaxed again in the large cell. There is no spin–orbit coupling, dispersion term or vibrational energy. Each run's spin is collinear and fixed. Open shells with no net spin were tried only on dangling bonds in a covalent crystal, or where some moments had turned over by themselves. Holes on separate anions were mostly tried only with parallel spins, so their net spin is undecided.", "known_error": "Against 60 measured levels of pairs, most of them in Si and none a deep one in an oxide, this method's HSE06 missed by 0.09 eV on average and by at most 0.42, so close levels or spins may be in the wrong order, and 14 of the 60 came out metastable or at or beyond a band's edge. Against 18 measured binding energies HSE06 missed by 0.21 eV on average and by at most 0.74, nearly always binding too strongly. Other functionals' values weren't checked against measurements. Levels in wide-gap oxides and nitrides are probably less sure, since they move with the share of exact exchange. The large cell moved about 95% of r²SCAN's levels and bindings by 0.09 eV or less, though it tends to move a layered host's further. Searching 61 defects again, with three times the random moves, found a lower state in HSE06 for 5 of them, by 0.2 to 0.5 eV, and at 7 of 183 stable charges.", "definitions": "The two parts are nearest neighbours of their kinds of site, and an interstitial lies beside its partner or on an atom beside it. A binding energy is the separate parts' energy less the pair's, so it's positive where they attract. At a fixed charge the parts share it in the cheapest way that their counted states allow, which may leave a hole (h⁺) or an electron (e⁻) to the crystal. At a given Fermi level each has its own stable charge, and electrons come and go at that level. A neutral defect is the lowest of its neutral state and its charged ones with their carriers given to the crystal, at the band's edge or self-trapped. Each charge has the lowest sites, shape and spin that were found for it, so a level may join states on unlike sites. Levels are thermodynamic. Stable charges, structures and unlabelled values are HSE06's. A level at or just beyond an edge is of a localised state, and may lie inside the real gap, above all where HSE06's is too narrow. Another functional's values are for the same charges, from its own valence band, and may lie outside its own gap. They're left out where no such state was obtained in it, or its lowest isn't counted. A state isn't counted if a carrier has over 30% of its weight spread on the far half of the atoms, so shallow, hydrogen-like levels are missing, and such a donor or acceptor shows as charged across the gap. Nor is one in which the host breaks down at an extreme charge, by joining its anions with more holes than the parts bring or by further atoms leaving their sites, though most that have a milder charge's shape do count, as do most pairs with v_O at +2. Such states weren't searched in full. A state's energy is its cell's less the perfect cell's, with its electrons exchanged at the valence band's top and no reservoir for its atoms. Its nearest atoms are in Å from its middle. An atom's moment is the spin in its share of the cell, which can be a neighbour's dangling bond's. A small v is a vacancy.", "notes_with_values_in_HSE06_unless_they_name_another_method": ["Some of these results are doubtful; see the notes after them."], "band_gap_eV": {"HSE06": 7.78, "PBE0": 8.55, "r2SCAN": 6.6}, "binding_energies": {"at_fixed_charge": [{"reaction": "C_Si(0) + H_i(+1) → C_Si–H_i(+1)", "binding_eV": {"HSE06": 1.18, "PBE0": 1.18, "r2SCAN": 1.28, "r2SCAN_in_the_large_cell": 1.27}}, {"reaction": "C_Si(0) + H_i(-1) → C_Si–H_i(-1)", "binding_eV": {"HSE06": 1.52, "PBE0": 1.53, "r2SCAN": 1.58, "r2SCAN_in_the_large_cell": 1.52}}], "by_fermi_level_in_HSE06": [{"fermi_level": "the valence band's top", "reaction": "C_Si(+1) + H_i(+1) + e⁻ → C_Si–H_i(+1)", "doubt": "Undecided, since in HSE06 it would move by -0.6 eV with the rearranged states that aren't counted.", "binding_eV": {"HSE06": 0.38}}, {"fermi_level": "mid-gap", "reaction": "C_Si(0) + H_i(+1) → C_Si–H_i(+1)", "binding_eV": {"HSE06": 1.18}}, {"fermi_level": "the conduction band's bottom", "reaction": "C_Si(-2) + H_i(-1) → C_Si–H_i(-1) + 2 e⁻", "doubt": "Undecided, since in HSE06 it would move by -0.5 eV with the rearranged states that aren't counted.", "binding_eV": {"HSE06": 1.2}}], "between_neutral_defects_in_HSE06": {"binding_eV": {"HSE06": 1.68}, "with_their_carriers_in_the_crystal": []}}, "stable_charges_in_HSE06": [1, -1], "charge_transition_levels": [{"transition": "(+1/-1)", "above_valence_band_eV": {"HSE06": 4.95, "PBE0": 5.35, "r2SCAN": 4.06, "r2SCAN_in_the_large_cell": 4.08}, "below_conduction_band_in_HSE06_eV": 2.83}], "levels_of_metastable_charges_between": [{"transition": "(+1/0)", "above_valence_band_eV": {"HSE06": 5.07, "r2SCAN": 4.12}, "below_conduction_band_in_HSE06_eV": 2.71}, {"transition": "(0/-1)", "above_valence_band_eV": {"HSE06": 4.83, "r2SCAN": 3.99}, "below_conduction_band_in_HSE06_eV": 2.95}], "parts_alone": {"C_Si": {"stable_charges_in_HSE06": [1, 0, -2], "charge_transition_levels": [{"transition": "(+1/0)", "above_valence_band_eV": {"HSE06": 0.8, "PBE0": 1.2, "r2SCAN": 0.06, "r2SCAN_in_the_large_cell": 0.04}, "below_conduction_band_in_HSE06_eV": 6.98}, {"transition": "(0/-2)", "above_valence_band_eV": {"HSE06": 7.62, "PBE0": 8.01, "r2SCAN": 6.61, "r2SCAN_in_the_large_cell": 6.65}, "below_conduction_band_in_HSE06_eV": 0.16}], "levels_of_metastable_charges_between": [{"transition": "(-1/-2)", "above_valence_band_eV": {"HSE06": 7.36, "PBE0": 7.76, "r2SCAN": 6.46, "r2SCAN_in_the_large_cell": 6.46}, "below_conduction_band_in_HSE06_eV": 0.42}]}, "H_i": {"stable_charges_in_HSE06": [1, -1], "charge_transition_levels": [{"transition": "(+1/-1)", "above_valence_band_eV": {"HSE06": 5.12, "PBE0": 5.52, "r2SCAN": 4.2, "r2SCAN_in_the_large_cell": 4.21}, "below_conduction_band_in_HSE06_eV": 2.66}], "levels_of_metastable_charges_between": [{"transition": "(+1/0)", "above_valence_band_eV": {"HSE06": 5.57, "PBE0": 5.96, "r2SCAN": 4.54, "r2SCAN_in_the_large_cell": 4.53}, "below_conduction_band_in_HSE06_eV": 2.21}, {"transition": "(0/-1)", "above_valence_band_eV": {"HSE06": 4.68, "PBE0": 5.08, "r2SCAN": 3.87, "r2SCAN_in_the_large_cell": 3.89}, "below_conduction_band_in_HSE06_eV": 3.11}]}}, "states": [{"method": "HSE06", "charge": 1, "stable_for_fermi_levels_eV": [0.0, 4.95], "net_spin_μB": 0, "structure": "One C lies 0.67 Å from a 4-fold site of Si, with 3 O at 1.27 to 1.28 Å. One H lies between the sites, with 1 O at 0.96 Å. Those two atoms are 2.89 Å apart.", "energy_eV": {"HSE06": 372.21}, "of_which_Kumagai_Oba_correction_eV": 0.317, "nearest_atoms": ["C -1.21 -0.20 0.76", "H 1.21 0.20 -0.76", "O 0.41 0.69 -0.95", "O -1.71 -0.94 -0.14", "O -1.78 0.93 0.96", "O -0.22 -0.54 1.49", "O 3.04 -0.91 -0.44", "Si 0.70 2.18 -1.53"], "next_state_found": {"method": "HSE06", "higher_by_eV": {"HSE06": 0.12}, "net_spin_μB": 0, "structure": "One C lies 0.75 Å from a 4-fold site of Si, with 3 O at 1.27 to 1.28 Å. One H lies between the sites, with 1 O at 0.96 Å. Those two atoms are 2.81 Å apart."}}, {"method": "HSE06", "charge": 0, "stable_for_fermi_levels_eV": null, "net_spin_μB": 1, "structure": "One H lies between the sites, with 1 O at 0.96 Å. One C lies between the sites, with 3 O at 1.33 to 1.37 Å. A 4-fold site of Si is empty, 1.47 Å from the H and 1.09 Å from the C. Those two atoms are 2.52 Å apart. Its largest moments, in μB, are 0.66 on C.", "energy_eV": {"HSE06": 377.282}, "of_which_Kumagai_Oba_correction_eV": 0}, {"method": "HSE06", "charge": -1, "stable_for_fermi_levels_eV": [4.95, 7.78], "net_spin_μB": 0, "structure": "One C lies 0.42 Å from a 4-fold site of Si, with 1 H at 1.09 Å and 3 O at 1.39 to 1.40 Å. One H lies between the sites, with 1 C at 1.09 Å and 1 O at 1.65 Å. Those two atoms are 1.09 Å apart.", "energy_eV": {"HSE06": 382.116}, "of_which_Kumagai_Oba_correction_eV": 0.388, "nearest_atoms": ["C -0.32 -0.21 0.39", "H 0.32 0.21 -0.39", "O -1.20 0.71 0.92", "O 0.49 -0.68 1.43", "O -1.07 -1.26 -0.16", "O 1.17 0.49 -1.77"], "next_state_found": {"method": "HSE06", "higher_by_eV": {"HSE06": 0.11}, "net_spin_μB": 0, "structure": "One H lies between the sites, with 1 C at 1.09 Å and 1 O at 1.62 Å. One C lies 0.42 Å from a 4-fold site of Si, with 1 H at 1.09 Å and 3 O at 1.39 to 1.40 Å. Those two atoms are 1.09 Å apart."}}, {"method": "HSE06", "charge": -2, "stable_for_fermi_levels_eV": null, "net_spin_μB": 1, "structure": "One C lies between the sites, with 2 O at 1.37 to 1.39 Å and 1 Si at 1.99 Å. One H lies between the sites, with 1 O at 1.04 Å. A 4-fold site of Si is empty, 2.12 Å from the C and 1.03 Å from the H. Those two atoms are 3.14 Å apart. Its largest moments, in μB, are 0.70 on C and 0.11 on O.", "energy_eV": {"HSE06": 390.5}, "of_which_Kumagai_Oba_correction_eV": 1.424}, {"method": "HSE06", "charge": -3, "stable_for_fermi_levels_eV": null, "net_spin_μB": 0, "structure": "One H lies between the sites, with 1 C at 1.09 Å and 3 O at 2.00 to 2.34 Å. One C lies between the sites, with 1 H at 1.09 Å, 2 O at 1.41 to 1.43 Å and 1 Si at 2.05 Å. A 4-fold site of Si is empty, 2.06 Å from the H and 2.04 Å from the C. Those two atoms are 1.09 Å apart.", "energy_eV": {"HSE06": 398.077}, "of_which_Kumagai_Oba_correction_eV": 3.182}], "search": {"charges_tried": [-5, -4, -3, -2, -1, 0, 1, 2, 3], "r2SCAN_relaxations_in_the_small_cell": 562, "r2SCAN_relaxations_in_the_main_cell": 53, "HSE06_relaxations": 25}, "host_crystal": {"lattice": "relaxed in r²SCAN", "primitive_cell_Å": ["4.9208 0.0000 0.0000", "-2.4604 4.2615 0.0000", "0.0000 0.0000 5.4165"], "atoms_Å": ["Si 2.3079 0.0000 3.6110", "Si -1.1539 1.9987 1.8055", "Si 1.3064 2.2628 0.0000", "O -1.0889 3.1153 2.9720", "O 0.3069 1.7608 1.1665", "O 0.7820 3.6469 4.7775", "O 3.2424 0.6146 2.4444", "O 1.3715 1.1462 4.2499", "O 2.7673 2.5007 0.6389"], "static_permittivity_in_r2SCAN_xx_yy_zz": [4.4, 4.4, 4.6], "supercells": {"small": {"atoms": 72, "nearest_image_Å": 10.1}, "main": {"atoms": 144, "nearest_image_Å": 13, "matrix": [[-2, 1, 0], [-2, -3, 0], [2, 1, 2]], "k_point": [0.23, -0.23, -0.25]}, "large": {"atoms": 288, "nearest_image_Å": 16.9}}}, "notes_on_the_results": {"notes_with_values_in_HSE06_unless_they_name_another_method": ["C_Si–H_i(-3) has a state in which atoms of the host have left their sites, which isn't counted, whether the host or a guest holds the further electrons. It would lie under the more positive charges for a Fermi level above 7.74 eV.", "C_Si(-2) has more electrons than such parts usually hold, near the conduction band, so some may be the host's own.", "C_Si(-2) has a state in which atoms of the host have left their sites, which isn't counted, whether the host or a guest holds the further electrons. It would lie under the more positive charges for a Fermi level above 7.39 eV. The state that is given lies 0.45 eV above it.", "C_Si(+2) has a state in which atoms of the host have joined or left their sites, which isn't counted, whether the host or a guest holds the further holes. It would lie under the less positive charges for a Fermi level below 0.59 eV."]}, "run_times": ["search of many r²SCAN relaxations, four at a time, in the small cell, 12 runs (72 to 73 atoms): 762 to 2,979 s each on 16 vCPUs (AMD EPYC, Intel Xeon).", "r²SCAN relaxation, in the main cell, 54 runs: 29 to 312 s each on 8 vCPUs (AMD EPYC, Intel Xeon).", "HSE06 band edges, in the primitive cell (9 atoms): 14 s on 32 vCPUs (AMD EPYC).", "r²SCAN band edges, in the primitive cell, 2 runs (9 atoms): 5 to 16 s each on 32 vCPUs (AMD EPYC).", "HSE06 relaxation, in the main cell, 26 runs: 5 to 25 s each on one H100.", "r²SCAN relaxation, in the large cell: 27 s on 32 vCPUs (AMD EPYC).", "r²SCAN relaxation, in the large cell, 2 runs: 6 s each on one H100.", "PBE0 relaxation, in the main cell, 3 runs: 5 to 6 s each on one H100.", "PBE0 band edges, in the primitive cell (9 atoms): 12 s on 32 vCPUs (AMD EPYC)."]}